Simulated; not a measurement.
{"formula": "C15H11BrN2O", "space_group": "P-1", "property": "orbital make-up of the electronic states", "method": {"name": "r²SCAN+rVV10, with Löwdin's projections of the states", "program": "our DFT code", "known_error": "In our tests on 61 crystals, our DFT code and VASP agreed within 0.05 eV on a centre and 1 point on a share nine times in ten, but another choice of orbitals often changes a share by 10 to 60% of itself, and typically moves a centre by 0.1 eV, or by 0.3 for an early metal's d and 0.7 for a metal's p."}, "notes": ["Our DFT code projects the states on free atoms' orbitals, made orthogonal by Löwdin's method, and our own script averages over energy, so counts and shares are approximate.", "A shell's centre is the mean energy of the middle 80% of its filled states, over all its element's atoms, and its marks are the means around their 10% and 90% points. Its count includes its share of the bonds, so a formally empty shell has one too.", "Energies are from the valence-band top, and states are counted down to −12 eV. A shell may have gaps between its marks, so its centre is a mean and needn't be a level. Weight in a distant band can pull a mark far out, and the centre too.", "The shares of the highest filled and the lowest empty state are means over any states that are degenerate with them. Those within 0.3 eV can differ, since a flatter band nearby can outweigh that state.", "The rest of the states lies in shells that aren't named, such as most elements' outer s, or in no orbital, as between the atoms.", "These states are calculated without spin–orbit coupling, which would split Br 4p.", "The remaining notes are on the crystal's structure and ground state.", "In a crystal of molecules, the gap in r²SCAN+rVV10 was typically 35 to 45% narrower than by G₀W₀ in our tests."], "caution": "Some of these results are doubtful; see the notes after them.", "structure": {"cell": {"a": 7.925, "b": 8.29, "c": 9.816, "alpha": 89.22, "beta": 85.55, "gamma": 77.98}, "sites": [["C", "2i", 0.0348, 0.1984, 0.4766], ["C", "2i", 0.0337, 0.5836, 0.1875], ["C", "2i", 0.0653, 0.2485, 0.6041], ["C", "2i", 0.0607, 0.6344, 0.3231], ["C", "2i", 0.1213, 0.7336, 0.5802], ["C", "2i", 0.1376, 0.0346, 0.1328], ["C", "2i", 0.2183, 0.5649, 0.3796], ["C", "2i", 0.2465, 0.6168, 0.5102], ["C", "2i", 0.2809, 0.9238, 0.0498], ["C", "2i", 0.3163, 0.4044, 0.1902], ["C", "2i", 0.3138, 0.9552, 0.9116], ["C", "2i", 0.3881, 0.7905, 0.1091], ["C", "2i", 0.4458, 0.8524, 0.8342], ["C", "2i", 0.4497, 0.2854, 0.1093], ["C", "2i", 0.4798, 0.311, 0.9688], ["H", "2i", 0.0535, 0.1183, 0.0682], ["H", "2i", 0.1313, 0.1058, 0.4214], ["H", "2i", 0.1448, 0.7738, 0.6805], ["H", "2i", 0.1462, 0.4223, 0.034], ["H", "2i", 0.0599, 0.9631, 0.1957], ["H", "2i", 0.1859, 0.1991, 0.6491], ["H", "2i", 0.1908, 0.109, 0.2028], ["H", "2i", 0.2388, 0.0638, 0.8656], ["H", "2i", 0.3676, 0.5656, 0.5541], ["H", "2i", 0.3687, 0.7666, 0.2174], ["H", "2i", 0.3996, 0.4144, 0.9204], ["O", "2i", 0.0963, 0.3604, 0.8747], ["N", "2i", 0.1659, 0.4649, 0.129], ["N", "2i", 0.3461, 0.4512, 0.31], ["Br", "2i", 0.4886, 0.9186, 0.651]], "relaxed_in": "r²SCAN+rVV10", "starting_structure": "a measured one from the Crystallography Open Database"}, "values": {"filled_shells": {"C 2p": {"electrons_per_atom": 2.7, "centre_eV": -4.86, "lower_mark_eV": -9.5, "upper_mark_eV": -1.0}, "H 1s": {"electrons_per_atom": 0.7, "centre_eV": -5.63, "lower_mark_eV": -9.9, "upper_mark_eV": -3.1}, "O 2p": {"electrons_per_atom": 4.7, "centre_eV": -3.29, "lower_mark_eV": -6.9, "upper_mark_eV": -0.9}, "N 2p": {"electrons_per_atom": 3.7, "centre_eV": -4.89, "lower_mark_eV": -10.5, "upper_mark_eV": -0.8}, "Br 4p": {"electrons_per_atom": 5.0, "centre_eV": -2.35, "lower_mark_eV": -5.6, "upper_mark_eV": -0.6}}, "shares_within_0.3_eV_of_the_valence_band_top_percent": {"C 2p": 67, "N 2p": 17, "Br 4p": 8, "O 2p": 7, "H 1s": 1, "the rest": 1}, "shares_within_0.3_eV_of_the_conduction_band_bottom_percent": {"C 2p": 77, "N 2p": 12, "O 2p": 4, "H 1s": 1, "Br 4p": 1, "the rest": 5}, "shares_of_the_highest_filled_state_percent": {"C 2p": 73, "N 2p": 14, "O 2p": 7, "Br 4p": 4, "H 1s": 1, "the rest": 1}, "shares_of_the_lowest_empty_state_percent": {"C 2p": 79, "N 2p": 13, "O 2p": 2, "H 1s": 1, "Br 4p": 1, "the rest": 4}}, "ground_state": {"method": "r²SCAN+rVV10", "program": "our DFT code", "energy_above_hull_meV_per_atom": 223, "magnetic_order": "none"}, "notes_on_the_results": {"notes": ["What a shell has below the lowest energy that is counted, as in the 2s bands of N, O and F, is left out, so its count can be short. That limit may run through a band here, so the marks and centres of N 2p may depend on it.", "The remaining notes are on the crystal's structure and ground state.", "Its volume ends 7% smaller than in the measured structure from which it began. The calculation leaves out thermal and zero-point expansion."]}, "run_times": {"this_property": ["Our DFT code, r²SCAN+rVV10 single point with density of states (60 atoms, 36 k-points, 294-point k-mesh for the density of states): 3.0 min on 16 vCPUs (Intel Xeon)."]}}